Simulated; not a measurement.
{"formula": "GeAs4S8", "space_group": "F-43m", "property": "refractive index and optical absorption", "method": {"name": "r²SCAN by independent particles, moved to HSE06's gap, without excitons, local fields, phonons or spin–orbit coupling", "program": "dft", "known_error": "In our tests on three crystals of molecules or rare-gas atoms the refractive index was 6 to 9% too high, partly because their relaxed cells are denser than the measured ones."}, "notes": ["The onsets rest on HSE06's gap, which is too narrow in such crystals, and leave out excitons, which lower a real edge and so take back much of that error, or reverse it. In our two tests, that gap lay 0.3 and 0.4 eV above the measured edge of absorption."], "caution": "Some of these results are doubtful; see the notes after them.", "values": {"refractive_index_at_long_wavelengths": 3.29, "electronic_permittivity": 10.8, "refractive_index_at_589_nm": 4.17, "abbe_number": null, "onset_of_direct_absorption_at_1_per_μm_eV": 2.07, "onset_above_band_gap_eV": 0.61, "onset_of_direct_absorption_at_10_per_μm_eV": 2.28, "direct_absorption_at_589_nm_per_μm": 3.0, "efficiency_of_an_ideal_solar_cell_0.5_μm_thick_by_direct_absorption_percent": 13.6}, "structure": {"cell": {"a": 10.576}, "sites": [["Ge", "4a", 0, 0, 0], ["As", "16e", 0.3857, 0.3857, 0.3857], ["S", "16e", 0.1213, 0.1213, 0.1213], ["S", "16e", 0.615, 0.615, 0.615]], "relaxed_in": "r²SCAN", "starting_structure": "a calculated one from the Open Quantum Materials Database"}, "ground_state": {"method": "r²SCAN", "program": "dft", "energy_above_hull_meV_per_atom": 93, "magnetic_order": "none"}, "notes_on_the_results": {"notes": ["Every transition is moved up by 0.44 eV, which makes the least direct gap 2.07 eV, as in HSE06. The band gap in HSE06 is 1.46 eV, and without phonons nothing is absorbed between the two.", "The transition across r²SCAN's least direct gap, at L, is allowed: its Kane energy 2|p|²/m is 1.41 eV, as a mean over polarisations.", "Up to 9 eV, the mean ε₂, smoothed, has peaks of 24 at 3.6 eV, 22 at 4.3 eV, 8.4 at 5.8 eV and 7.6 at 6.7 eV.", "Light of 589 nm lies above the direct gap, so the index there is the real part of a complex one, which we haven't tested and which can change fast with the wavelength. The index rises by 0.1830 from 656 to 486 nm, for an Abbe number of 17.4, which doesn't count, since the crystal absorbs at or near those wavelengths.", "Sunlight (AM1.5G) offers 30.4 mA/cm² above the band gap of 1.46 eV, of which a film 500 nm thick on a mirror, with no reflection at its front, absorbs 12.9 by direct transitions. With only the radiative loss of a perfect absorber with that gap, a film's efficiency would be 13.6%. With so indirect a gap a real film also absorbs with a phonon's help, as silicon does, and could be far more efficient.", "The remaining notes are on the crystal's structure and ground state.", "In our tests on crystals of molecules, so narrow a gap in r²SCAN was typically 25 to 40% narrower than HSE06's, which may itself be too narrow."]}, "run_times": {"this_property": ["HSE06 single point (13 atoms, 4×4×4 k-mesh): 15 s on 16 vCPUs (AMD EPYC).", "r²SCAN single point with independent-particle optics, 2 runs (13 atoms, 4×4×4 k-mesh): 11 s (1 k-point for the optics, 23 empty bands) and 91 s (56 empty bands) on 4 vCPUs (AMD EPYC).", "Together these used 11 vCPU-minutes."]}}